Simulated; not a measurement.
{"formula": "Cu2CoGeSe4", "space_group": "I-4", "property": "altermagnetism and spin splitting", "method": {"name": "r²SCAN", "program": "dft", "known_error": "Its classing of a given order agreed with a second analysis for all 137 antiferromagnets in our tests, so it is as sure as the calculated order and structure."}, "notes": ["These values belong to the calculated collinear order, which may well not be the real one, and another order would have others.", "In the calculated order, spins are opposed in half of the Co–Co pairs at 5.55 Å and in half at 6.78 Å. The real crystal's pattern can be another.", "The remaining notes are on the crystal's structure and ground state.", "r²SCAN can choose the wrong magnetic order, or give one to a crystal that really has none."], "caution": "The crystal's structure or ground state is in some doubt; see the notes after the results.", "structure": {"cell": {"a": 5.55, "c": 11.062}, "sites": [["Cu", "2a", 0, 0, 0], ["Cu", "2c", 0, 0.5, 0.25], ["Co", "2b", 0, 0, 0.5], ["Ge", "2d", 0, 0.5, 0.75], ["Se", "8g", 0.2492, 0.2502, 0.3769]], "relaxed_in": "r²SCAN", "starting_structure": "a calculated one from the Materials Project"}, "values": {"is_altermagnet": false, "largest_spin_moment_within_a_sphere_μB": 2.24}, "ground_state": {"method": "r²SCAN", "program": "dft", "energy_above_hull_meV_per_atom": 2, "magnetic_order": "antiferromagnetic"}, "notes_on_the_results": {"notes": ["It isn't an altermagnet, since a translation takes one spin's atoms to the other's, which makes the two spins' bands the same at every k-point. None of the orders that were searched is one.", "The remaining notes are on the crystal's structure and ground state.", "Without a U, the gap in r²SCAN of a compound with moments on an open d shell can be several times too narrow."]}}